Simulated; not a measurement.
{"formula": "YIn2AlSe6", "space_group": "C2/c", "property": "effective masses", "method": {"name": "r²SCAN+rVV10 without spin–orbit coupling or phonons, as the bare bands' conductivity masses, averaged over each edge's carriers at 300 K", "program": "The DFT code and BoltzTraP2 26.3.1", "known_error": "In our tests against HSE06 with spin–orbit coupling, r²SCAN's mean masses were 8% off for the electrons of 12 semiconductors and 13% off for the holes of nine, which were mostly too light."}, "notes": ["A carrier's mass is the harmonic mean over directions.", "The distance to the next band is the least at one k-point, among the states within 0.1 eV of the edge.", "Spin–orbit coupling on its heavy atoms can change the masses markedly.", "Coordinates of k are in the reciprocal axes of the conventional cell.", "The remaining notes are on the crystal's structure and ground state.", "The gap in r²SCAN+rVV10 is typically 20 to 30% too narrow, by our tests."], "caution": "The crystal's structure or ground state is in some doubt; see the notes after the results.", "structure": {"cell": {"a": 12.682, "b": 13.592, "c": 6.95, "beta": 111.09}, "sites": [["Y", "4e", 0, 0.0944, 0.25], ["In", "8f", 0.112, 0.4113, 0.1499], ["Al", "4e", 0, 0.8308, 0.25], ["Se", "8f", 0.1271, 0.2263, 0.079], ["Se", "8f", 0.1326, 0.0646, 0.6712], ["Se", "8f", 0.1212, 0.4091, 0.5345]], "relaxed_in": "r²SCAN+rVV10", "starting_structure": "a calculated one from the Alexandria database"}, "values": {"electron_mass_mₑ": 0.67, "electron_masses_by_direction_mₑ": {"along b": 0.47, "along [10−1]": 0.6, "at 24° from the normal to the ab plane": 1.4}, "electron_density_of_states_mass_mₑ": 0.71, "effective_density_of_conduction_states_at_300_K_per_cm3": 1.5e+19, "conduction_bottom_at": "zone-boundary point k = (0, 1, 0)", "distance_to_the_next_conduction_band_eV": 0.3, "hole_mass_mₑ": 0.78, "hole_masses_by_direction_mₑ": {"along [10−1]": 0.42, "at 22° from the normal to the ab plane": 1.0, "along b": 2.2}, "hole_density_of_states_mass_mₑ": 0.92, "effective_density_of_valence_states_at_300_K_per_cm3": 2.2e+19, "valence_top_at": "Γ", "distance_to_the_next_valence_band_eV": 0.23}, "ground_state": {"method": "r²SCAN+rVV10", "program": "dft", "energy_above_hull_meV_per_atom": 77, "magnetic_order": "none"}, "notes_on_the_results": {"notes": ["The remaining notes are on the crystal's structure and ground state.", "The crystal's strongest bonds, judged by their lengths, formed layers before its relaxation, and now form a three-dimensional network."]}, "run_times": {"this_property": ["r²SCAN+rVV10 single point with band energies, 6 runs (20 atoms, 24 k-points): from 13 s (bands at 32 k-points) to 2.2 min (bands at 320 k-points) on 16 vCPUs, summing to 5.5 min.", "BoltzTraP2, band interpolation and Boltzmann transport (20 atoms, 5 bands, 524 irreducible k-points): 9 s on 4 vCPUs (Intel Xeon).", "Together these used 88 vCPU-minutes."]}}